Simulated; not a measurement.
{"material": "amorphous SiO₂/largely crystalline HfO₂ with an oxide layer of 75% Lu and 25% La", "family": "dipole layers between amorphous silica and largely crystalline hafnia", "design": {"dopant": "La", "codopant": "Lu", "share": 75}, "added_cations_1e14_per_cm2": {"La": 1.81, "Lu": 5.44}, "method": "Learned potentials made this structure. NEP89 quenched the two films, and PET-MAD relaxed them, and then, with every mass set to 25 u, melted the middle of the stack at 5000 K, held it at 3200 K for 4.5 ps, cooled it to 1400 K in 9 ps and then to 100 K, and relaxed it. r²SCAN at 500 eV (PAW, Γ point, dipole correction) then relaxed it for up to 12 steps, towards 0.12 eV/Å. Atoms tagged 0 stayed where the potentials put them, and those tagged 2 moved as one body. The undoped stacks' and crystalline oxides' values were calculated beforehand in the DFT code, with the same PAW files. A threshold shift is the vacuum step of a blank, which is the same stack with a layer of HfO₂, less this stack's.", "check_against_measurements": "This method missed its check: for six elements, differences between mean shifts were 0.32 V off, where 0.25 was allowed and predicting no change gives 0.44. That supports a large change's direction, and not its size. The other quantities are unchecked. No measured shift was compared for Lu.", "limits": "There is no silicon channel, gate metal or fixed charge, and the layer was put at the interface by hand. The potentials have no explicit long-range electrostatics. PET-MAD's energies favour large dipoles more than r²SCAN's do, so it probably exaggerates differences between layers. The slab's free faces can set its gap. The melt's height is fixed by an assumed volume for each oxide, which the added thickness mostly repeats.", "note": "This is one small glass. Its step scatters from glass to glass by 0.6 to 1.2 V, depending on the layer, so only the mean of many is a prediction. A state's shares are as the DFT code divides it among the atoms, and another division would give other shares.", "zero_of_the_shifts": "The blank only adds HfO₂ to HfO₂, which should shift nothing, yet its vacuum step lies 0.26 ± 0.05 V from that of the stack with no layer, for an unknown cause. So the zero of these shifts is unsure by about that much, and those from the blank were mostly more negative than the measured ones.", "threshold_shift_of_all_cells_V": {"mean": -0.294, "standard_error": 0.073, "cells": 128, "mean_from_the_stack_with_no_layer": -0.029}, "r2SCAN": {"vacuum_step_hafnia_less_silica_eV": -1.264, "slab_gap_eV": 4.088, "highest_filled_state_shares": {"O": 0.86, "Si": 0.04, "Hf": 0.0, "Lu": 0.1, "La": 0.0}, "lowest_empty_state_shares": {"O": 0.39, "Si": 0.0, "Hf": 0.59, "Lu": 0.01, "La": 0.01}, "threshold_shift_V": -0.119, "largest_force_left_eV_per_angstrom": 0.836, "dopants": {"La": {"effective_coordination_number": 4.21, "oxygen_bond_angstrom": 2.394, "share_of_its_oxygens_on_Si": 0.45, "share_of_its_oxygens_on_Hf": 0.55}, "Lu": {"effective_coordination_number": 5.65, "oxygen_bond_angstrom": 2.202, "share_of_its_oxygens_on_Si": 0.47, "share_of_its_oxygens_on_Hf": 0.53}}, "Si_O_Si_bridges": 41, "oxygens_on_one_Si": 14, "O_O_bonds": 0}, "structure_from_the_learned_potentials": {"cell_angstrom": [10.5, 10.5, 29.0], "elements": "O O O O O O O O Si O Si O O O Si O Si O O Si O Si O O Si Si Si O O O Si O O O Si O Si O O O Si O O O O O O O O Si Si Si Si O Si O O O O Si O O Si O Si O Si O O O Si Si Hf O O Hf Hf O O O O Hf O O O O O Hf O Hf O O O O Hf O O Hf O Hf O Hf O O O O O O Hf O O O O Hf Hf Hf O Hf O O Hf O O O Hf O Hf O O O Hf Hf O O Hf O Hf O O O Hf O Hf O Lu O O Lu La La O Lu O O O Lu O O Lu O O O Lu O", "tags": "00101010110110110010100000011110010101010110100010100010111100111010101121212222121221211112112121121212221122221211212211212212212211211112121111111111111111111111", "positions_angstrom": [[5.346, 7.885, 5.445], [6.791, 5.822, 5.846], [9.942, 0.267, 12.114], [0.037, 2.566, 6.661], [2.745, 1.136, 15.659], [3.437, 4.273, 8.08], [5.018, 2.622, 15.117], [1.665, 0.792, 5.693], [4.159, 7.464, 11.371], [8.464, 9.482, 9.895], [1.586, 2.216, 6.455], [7.165, 5.044, 9.738], [6.608, 5.588, 13.808], [2.336, 8.826, 7.191], [8.169, 0.462, 9.431], [1.5, 3.516, 9.461], [7.77, 0.373, 6.294], [4.191, 5.452, 5.821], [0.094, 2.842, 11.536], [1.474, 7.513, 7.668], [4.513, 0.301, 11.283], [8.383, 5.905, 6.115], [7.542, 0.557, 7.889], [5.347, 9.317, 7.641], [9.937, 8.491, 5.905], [5.214, 8.133, 8.756], [2.143, 9.734, 5.83], [0.904, 2.162, 14.241], [2.632, 7.18, 11.653], [4.146, 8.31, 9.947], [0.063, 1.243, 11.038], [5.153, 6.782, 7.841], [8.458, 3.424, 7.98], [3.047, 1.769, 12.858], [2.932, 2.97, 8.895], [5.127, 6.084, 11.095], [5.375, 6.476, 6.244], [7.719, 6.695, 11.712], [8.534, 5.994, 7.74], [0.026, 7.698, 11.357], [9.028, 3.075, 6.482], [8.119, 7.804, 13.932], [9.746, 4.788, 9.841], [8.937, 9.77, 5.995], [1.184, 5.288, 11.34], [9.098, 7.178, 5.368], [3.725, 9.862, 5.389], [1.899, 6.135, 6.888], [9.605, 1.292, 9.677], [8.52, 4.809, 8.851], [6.669, 6.374, 10.512], [2.922, 4.879, 6.649], [5.168, 9.394, 6.013], [10.449, 7.977, 7.359], [8.019, 6.272, 13.33], [0.84, 8.941, 5.126], [6.55, 7.722, 9.626], [1.698, 0.846, 10.778], [6.97, 1.106, 10.43], [2.063, 1.083, 14.1], [6.382, 10.398, 5.58], [2.355, 1.893, 7.841], [1.255, 6.875, 10.855], [3.728, 2.446, 10.211], [6.097, 0.575, 11.688], [8.192, 1.866, 5.786], [3.188, 1.266, 11.29], [2.261, 3.598, 5.857], [1.567, 7.113, 9.242], [8.988, 4.465, 5.63], [0.496, 4.074, 10.557], [5.706, 1.257, 14.555], [3.979, 2.471, 23.449], [9.477, 5.797, 17.792], [2.69, 4.224, 23.819], [5.558, 7.851, 18.104], [1.313, 4.223, 22.349], [0.191, 9.473, 22.052], [7.971, 5.966, 21.858], [7.965, 9.468, 21.858], [6.583, 6.004, 18.172], [3.975, 9.471, 23.45], [1.793, 2.487, 18.148], [5.444, 5.972, 22.051], [5.129, 7.721, 23.87], [4.1, 7.563, 19.403], [2.717, 9.471, 21.866], [5.538, 0.688, 18.605], [9.444, 4.433, 19.877], [8.226, 6.037, 19.54], [3.356, 4.87, 14.726], [7.935, 7.72, 23.81], [6.789, 0.682, 20.194], [6.86, 4.232, 20.107], [1.312, 7.724, 22.351], [1.592, 4.244, 20.101], [2.684, 0.721, 23.821], [2.836, 9.443, 19.66], [4.584, 7.555, 16.317], [3.981, 5.971, 23.447], [1.598, 0.74, 20.169], [6.564, 4.223, 22.344], [9.258, 7.889, 19.314], [10.376, 7.724, 23.874], [5.131, 4.222, 23.871], [2.687, 7.724, 23.822], [6.976, 2.331, 17.998], [4.119, 4.923, 17.373], [9.224, 9.471, 23.442], [2.721, 5.975, 21.865], [0.193, 2.473, 22.053], [5.44, 9.473, 22.054], [6.804, 7.744, 20.16], [9.226, 2.472, 23.442], [8.087, 9.424, 19.798], [0.426, 0.85, 18.368], [5.127, 0.722, 23.874], [3.014, 2.481, 19.779], [7.934, 0.724, 23.807], [10.374, 0.722, 23.871], [2.935, 6.113, 16.22], [6.844, 9.505, 18.121], [7.937, 4.224, 23.82], [9.399, 0.496, 19.642], [6.557, 0.723, 22.342], [7.968, 2.48, 21.859], [2.826, 6.005, 19.801], [0.196, 5.974, 22.058], [10.378, 4.221, 23.873], [1.557, 9.615, 18.082], [1.31, 0.723, 22.349], [9.225, 5.97, 23.445], [1.722, 7.747, 20.271], [1.251, 4.469, 16.273], [6.56, 7.723, 22.341], [6.823, 9.81, 12.387], [5.619, 4.126, 18.49], [9.751, 0.173, 16.868], [7.087, 0.882, 15.32], [2.719, 2.469, 21.867], [8.433, 1.703, 16.52], [5.441, 2.473, 22.053], [0.349, 4.379, 18.295], [4.097, 0.69, 20.015], [8.366, 2.548, 19.779], [8.882, 3.181, 15.479], [1.83, 7.717, 15.85], [3.138, 3.071, 16.297], [4.943, 4.272, 13.254], [0.012, 7.852, 17.241], [4.273, 9.688, 17.975], [8.966, 8.946, 11.817], [4.429, 2.378, 18.12], [9.754, 2.595, 18.04], [4.734, 7.968, 12.763], [6.145, 8.643, 13.997], [4.16, 4.275, 19.903], [1.735, 6.12, 18.113], [10.473, 3.972, 14.512], [1.99, 9.998, 13.988], [5.974, 1.696, 12.946], [9.326, 5.413, 13.545], [3.122, 9.491, 15.734], [4.938, 10.31, 14.721]]}, "structure_after_r2SCAN": {"cell_angstrom": [10.5, 10.5, 29.0], "elements": "O O O O O O O O Si O Si O O O Si O Si O O Si O Si O O Si Si Si O O O Si O O O Si O Si O O O Si O O O O O O O O Si Si Si Si O Si O O O O Si O O Si O Si O Si O O O Si Si Hf O O Hf Hf O O O O Hf O O O O O Hf O Hf O O O O Hf O O Hf O Hf O Hf O O O O O O Hf O O O O Hf Hf Hf O Hf O O Hf O O O Hf O Hf O O O Hf Hf O O Hf O Hf O O O Hf O Hf O Lu O O Lu La La O Lu O O O Lu O O Lu O O O Lu O", "tags": "00101010110110110010100000011110010101010110100010100010111100111010101121212222121221211112112121121212221122221211212211212212212211211112121111111111111111111111", "positions_angstrom": [[5.346, 7.885, 5.445], [6.791, 5.822, 5.846], [9.957, 0.463, 12.103], [0.037, 2.566, 6.661], [2.841, 1.314, 15.366], [3.437, 4.273, 8.08], [5.289, 2.763, 14.727], [1.665, 0.792, 5.693], [4.214, 7.514, 11.388], [8.628, 9.564, 9.836], [1.586, 2.216, 6.455], [7.27, 5.142, 9.853], [6.815, 6.139, 13.888], [2.336, 8.826, 7.191], [8.219, 0.513, 9.376], [1.564, 3.601, 9.505], [7.77, 0.373, 6.294], [4.191, 5.452, 5.821], [0.097, 2.957, 11.52], [1.474, 7.513, 7.668], [4.477, 0.316, 11.21], [8.383, 5.905, 6.115], [7.542, 0.557, 7.889], [5.347, 9.317, 7.641], [9.937, 8.491, 5.905], [5.214, 8.133, 8.756], [2.143, 9.734, 5.83], [0.789, 2.285, 14.26], [2.758, 6.935, 11.562], [4.166, 8.317, 9.948], [0.08, 1.348, 10.964], [5.153, 6.782, 7.841], [8.458, 3.424, 7.98], [2.942, 1.904, 12.741], [2.932, 2.97, 8.895], [5.344, 6.257, 11.165], [5.375, 6.476, 6.244], [7.936, 6.93, 11.696], [8.534, 5.994, 7.74], [0.241, 7.948, 11.436], [9.028, 3.075, 6.482], [8.393, 8.233, 13.934], [9.81, 4.84, 9.735], [8.937, 9.77, 5.995], [0.955, 5.38, 11.472], [9.098, 7.178, 5.368], [3.725, 9.862, 5.389], [1.899, 6.135, 6.888], [9.613, 1.419, 9.629], [8.52, 4.809, 8.851], [6.848, 6.569, 10.528], [2.922, 4.879, 6.649], [5.168, 9.394, 6.013], [10.449, 7.977, 7.359], [8.257, 6.674, 13.378], [0.84, 8.941, 5.126], [6.626, 7.827, 9.557], [1.684, 0.95, 10.667], [6.958, 1.114, 10.264], [1.951, 1.234, 13.957], [6.382, 10.398, 5.58], [2.355, 1.893, 7.841], [1.299, 6.946, 10.881], [3.781, 2.468, 10.163], [6.094, 0.544, 11.501], [8.192, 1.866, 5.786], [3.187, 1.318, 11.228], [2.261, 3.598, 5.857], [1.538, 7.092, 9.25], [8.988, 4.465, 5.63], [0.512, 4.168, 10.515], [5.882, 1.346, 14.219], [4.384, 2.819, 22.624], [9.785, 6.117, 16.908], [3.095, 4.572, 22.994], [5.907, 8.159, 17.455], [1.719, 4.571, 21.524], [0.596, 9.821, 21.227], [8.376, 6.314, 21.033], [8.371, 9.816, 21.032], [6.941, 6.342, 17.354], [4.381, 9.819, 22.624], [2.086, 2.911, 17.418], [5.85, 6.32, 21.226], [5.535, 8.069, 23.045], [4.488, 7.876, 18.753], [3.123, 9.819, 21.041], [5.904, 1.024, 17.811], [9.817, 4.781, 19.017], [8.616, 6.376, 18.653], [3.781, 4.99, 14.016], [8.341, 8.068, 22.985], [7.196, 1.045, 19.36], [7.24, 4.587, 19.282], [1.718, 8.072, 21.526], [1.961, 4.586, 19.356], [3.09, 1.069, 22.995], [3.164, 9.763, 18.885], [4.875, 7.9, 15.66], [4.386, 6.319, 22.622], [1.97, 1.057, 19.302], [6.97, 4.571, 21.519], [9.575, 8.263, 18.274], [10.781, 8.072, 23.049], [5.537, 4.57, 23.046], [3.093, 8.072, 22.997], [7.346, 2.708, 17.17], [4.445, 5.24, 16.616], [9.629, 9.819, 22.616], [3.126, 6.323, 21.04], [0.599, 2.821, 21.228], [5.845, 9.821, 21.229], [7.227, 8.069, 19.354], [9.631, 2.82, 22.617], [8.504, 9.785, 18.942], [0.83, 1.152, 17.443], [5.532, 1.07, 23.048], [3.38, 2.823, 18.992], [8.339, 1.072, 22.981], [10.78, 1.07, 23.045], [3.116, 6.288, 15.447], [7.17, 9.799, 17.363], [8.342, 4.572, 22.994], [9.802, 0.862, 18.777], [6.962, 1.071, 21.516], [8.373, 2.828, 21.033], [3.21, 6.301, 19.003], [0.602, 6.322, 21.232], [10.784, 4.569, 23.047], [1.912, 9.896, 17.24], [1.716, 1.071, 21.524], [9.631, 6.318, 22.619], [2.085, 8.076, 19.457], [1.585, 4.785, 15.43], [6.965, 8.071, 21.515], [6.827, 9.784, 12.18], [5.974, 4.461, 17.689], [10.015, 0.372, 16.08], [7.23, 0.989, 15.016], [3.124, 2.817, 21.042], [8.836, 2.039, 15.62], [5.847, 2.821, 21.228], [0.705, 4.745, 17.485], [4.492, 1.044, 19.25], [8.736, 2.887, 18.914], [8.845, 3.38, 14.307], [1.993, 7.856, 15.118], [3.39, 3.322, 15.644], [5.585, 4.373, 12.99], [-0.064, 8.26, 15.957], [4.612, 9.98, 17.304], [9.064, 9.126, 11.796], [4.766, 2.71, 17.39], [10.088, 2.93, 17.069], [4.62, 8.18, 12.744], [6.165, 8.668, 13.964], [4.546, 4.608, 19.13], [2.117, 6.31, 17.346], [10.684, 4.217, 13.732], [1.797, 10.173, 13.787], [6.11, 1.769, 12.623], [9.621, 5.96, 13.663], [3.234, 9.632, 15.363], [5.014, 10.498, 14.345]]}, "run_times": ["melt and quench of 2 cells with the learned potential PET-MAD, 64 runs (164 atoms): 2,063 to 4,478 s each on 4 vCPUs (AMD EPYC, Intel Xeon).", "r²SCAN relaxation, 128 runs (164 atoms): 134 to 1,118 s each on 16 vCPUs (AMD EPYC, Intel Xeon).", "HSE06 single point, 4 runs (164 atoms): 460 to 933 s each on 16 vCPUs (AMD EPYC, Intel Xeon)."]}